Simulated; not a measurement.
{"formula": "FrLiZnTe2", "space_group": "I-4m2", "property": "refractive index and optical absorption", "method": {"name": "r²SCAN+rVV10 by independent particles, moved to HSE06's gap, without excitons, local fields, phonons or spin–orbit coupling", "program": "dft", "known_error": "In our tests on 54 crystals with direct gaps over 1.2 eV, it missed the refractive index measured below the gap by 3% on average, while Abbe numbers were about a quarter too high, and absorption near the edge was often only half the measured."}, "notes": ["If p, d or f levels of Te form a band edge, spin–orbit coupling mixes them, which can shrink the spread between polarisations.", "The onsets share the error of HSE06's gap. In our tests on 150 semiconductors to which it gave 1 to 4 eV, HSE06 missed the measured gap by 0.3 eV on average, and was up to about 1 eV too narrow in ionic ones.", "The remaining notes are on the crystal's structure and ground state.", "Nearly all the compounds of Fr from which the hull is built are copies of like elements' compounds, so a missing competing phase is likelier than usual.", "The gap in r²SCAN+rVV10 is typically 20 to 30% too narrow, by our tests.", "With spin–orbit coupling a gap in r²SCAN+rVV10 is usually too narrow, so it needn't be nearer the real one than the gap without."], "caution": "Some of these results are doubtful; see the notes after them.", "structure": {"cell": {"a": 4.474, "c": 15.743}, "sites": [["Fr", "2a", 0, 0, 0], ["Li", "2c", 0, 0.5, 0.25], ["Zn", "2d", 0, 0.5, 0.75], ["Te", "4e", 0, 0, 0.3489]], "relaxed_in": "r²SCAN+rVV10", "starting_structure": "a guess, made by putting other elements into another crystal's structure, with its cell estimated from like compounds, by learned potentials and a fit to DFT's volumes"}, "values": {"refractive_index_at_long_wavelengths": 2.41, "electronic_permittivity": 5.8, "refractive_index_at_589_nm": 2.62, "refractive_index_at_589_nm_by_polarisation": {"across c": 2.65, "along c": 2.56}, "birefringence_at_long_wavelengths": 0.053, "birefringence_at_589_nm": 0.086, "abbe_number": null, "onset_of_direct_absorption_at_1_per_μm_eV": 2.38, "onset_above_band_gap_eV": 0.09, "onset_of_direct_absorption_at_10_per_μm_eV": 3.12, "direct_absorption_at_589_nm_per_μm": 0, "efficiency_of_an_ideal_solar_cell_0.5_μm_thick_by_direct_absorption_percent": 14.4}, "ground_state": {"method": "r²SCAN+rVV10", "program": "dft", "energy_above_hull_meV_per_atom": 0, "magnetic_order": "none"}, "notes_on_the_results": {"notes": ["Every transition is moved up by 0.40 eV, which makes the least direct gap 2.29 eV, as in HSE06. That is also its band gap.", "The transition across r²SCAN+rVV10's least direct gap, at Γ, is allowed: its Kane energy 2|p|²/m is 3.99 eV, as a mean over polarisations (6.0 across c and 0.00 along c). That is summed over the 2 transitions within about 0.03 eV of the lowest. Another strong transition lies only 0.14 eV higher, and isn't counted.", "Some polarisation reaches 1 per μm at 2.33 eV, and at 2.45 eV all of them do, a spread of 0.12 eV. By axis, it is first reached at 2.33 eV across c and 2.45 eV along c.", "Up to 9 eV, the mean ε₂, smoothed by 0.1 eV, has a peak of 10 at 5.8 eV.", "The mean index rises by 0.2116 from 656 to 486 nm, for an Abbe number of 7.7, which doesn't count, since the crystal absorbs at or near those wavelengths.", "Sunlight (AM1.5G) offers 9.1 mA/cm² above the band gap of 2.29 eV, of which a film 500 nm thick on a mirror, with no reflection at its front, absorbs 7.8. With only the radiative loss of a perfect absorber with that gap, a film's efficiency would be 14.4%.", "Spin–orbit coupling, which is left out, narrows the least direct gap by 0.33 eV, and may move the onsets by as much. The absorption at 589 nm could then be much stronger. A solar cell's efficiency could be far from this one."]}, "run_times": {"this_property": ["HSE06 single point with band energies (5 atoms, 75 k-points, bands at 3 k-points): 15 s on 16 vCPUs (Intel Xeon).", "r²SCAN+rVV10 single point with independent-particle optics, 2 runs (5 atoms, 100 k-points): 28 s (1 k-point for the optics, 11 empty bands) and 1.7 min (28 empty bands, k·p interpolation between the k-points) on 4 vCPUs (Intel Xeon).", "Together these used 13 vCPU-minutes."]}}